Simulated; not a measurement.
{"formula": "Na2Li3FeO4", "space_group": "Pnnm", "property": "effective masses", "method": {"name": "r²SCAN+U without spin–orbit coupling or phonons, as the bare bands' conductivity masses, averaged over each edge's carriers at 300 K", "program": "The DFT code and BoltzTraP2 26.3.1"}, "notes": ["A carrier's mass is the harmonic mean over directions.", "The distance to the next band is the least at one k-point, among the states within 0.1 eV of the edge.", "The moments are held in their order, which a real crystal may have lost at 300 K. Another order, even of nearly the same energy, can halve or double a heavy mass.", "These masses can depend strongly on the U, and with the same U two codes differed by a quarter in one of our tests. Real carriers in such a crystal may hop as small polarons, which are left out.", "The remaining notes are on the crystal's structure and ground state.", "In our tests on oxides, the gap in r²SCAN with a U missed measured ones by 0.5 eV on average, and was about as often too wide as too narrow.", "r²SCAN+U can choose the wrong magnetic order, or give one to a crystal that really has none."], "caution": "Some of these results are doubtful; see the notes after them.", "structure": {"cell": {"a": 7.901, "b": 8.243, "c": 6.555}, "sites": [["Na", "4e", 0, 0, 0.2395], ["Na", "4g", 0.2572, 0.2492, 0], ["Li", "4g", 0.2673, 0.9144, 0], ["Li", "8h", 0.0136, 0.3521, 0.2574], ["Fe", "4g", 0.2262, 0.6217, 0], ["O", "4g", 0.0477, 0.7771, 0], ["O", "4g", 0.4409, 0.7247, 0], ["O", "8h", 0.1962, 0.5093, 0.2458]], "relaxed_in": "r²SCAN+U (U = 2.5 eV on Fe)", "starting_structure": "a calculated one from the Materials Project"}, "values": {"electron_mass_mₑ": 14, "electron_masses_by_direction_mₑ": {"along c": 7.3, "along b": 21, "along a": 43}, "electron_density_of_states_mass_mₑ": 11, "effective_density_of_conduction_states_at_300_K_per_cm3": 8.9e+20, "conduction_bottom_at": "Γ", "distance_to_the_next_conduction_band_of_its_spin_eV": 0.0, "hole_mass_mₑ": 5.1, "hole_masses_by_direction_mₑ": {"along b": 3.0, "along c": 4.3, "along a": 47}, "hole_density_of_states_mass_mₑ": 4.9, "effective_density_of_valence_states_at_300_K_per_cm3": 2.7e+20, "valence_top_at": "Γ", "distance_to_the_next_valence_band_of_its_spin_eV": 0.13}, "ground_state": {"method": "r²SCAN+U", "program": "dft", "energy_above_hull_meV_per_atom": 0, "magnetic_order": "antiferromagnetic"}, "notes_on_the_results": {"on_the_method": {"known_error": "We have no test on magnets or on bands as narrow as its electrons' and holes', whose masses depend strongly on the functional and the U, and whose real carriers often hop as small polarons."}}, "run_times": {"this_property": ["r²SCAN+U single point with band energies, 5 runs (40 atoms, 96 k-points, spin-polarised): from 60 s (bands at 30 k-points) to 5.1 min (bands at 320 k-points) on 16 vCPUs (AMD EPYC), summing to 16 min.", "BoltzTraP2, band interpolation and Boltzmann transport (40 atoms, 26 bands, 316 irreducible k-points): 10 s on 4 vCPUs (AMD EPYC).", "Together these used 4.1 vCPU-hours."]}}